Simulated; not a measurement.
{"formula": "TiGe2O6", "space_group": "C2/c", "property": "dielectric response", "method": {"name": "r²SCAN perturbation theory, at 0 K", "program": "dft", "known_error": "In our tests against measurements, in r²SCAN, electronic permittivities under 5, in transition metals' compounds, were typically 10% off (4 crystals), and static ones under 20 were 4% off (85, mostly measured at room temperature)."}, "notes": ["The indices and the reflectance, at normal incidence, hold well below the gap and above the vibrations, and the polarisability is by Clausius and Mossotti's relation. A single permittivity is a mean over directions, and the single index and the reflectance follow from the mean electronic permittivity. The principal indices are listed lowest first, and the birefringence is their spread.", "Tensors have x along a and y in the plane of a and b, and a Born tensor is that of the atom at its site's listed position, with a row for each direction of the field. An element's sites are numbered in the structure's order.", "The listed frequencies are harmonic, at Γ and transverse, with each degenerate set given once. Stability away from Γ wasn't calculated.", "The remaining notes are on the crystal's structure and ground state.", "In a wide-gap oxide of Ti, V, Nb, Ta, Mo or W, the gap in r²SCAN is typically 0 to 15% below the measured edge of absorption, by our tests."], "caution": "The crystal's structure or ground state is in some doubt; see the notes after the results.", "structure": {"cell": {"a": 9.969, "b": 8.89, "c": 5.554, "beta": 109.84}, "sites": [["Ti", "4e", 0, 0.1019, 0.25], ["Ge", "8f", 0.2049, 0.4139, 0.2572], ["O", "8f", 0.1075, 0.0681, 0.6251], ["O", "8f", 0.1346, 0.5232, 0.4444], ["O", "8f", 0.1418, 0.23, 0.2448]], "relaxed_in": "r²SCAN", "starting_structure": "a calculated one from the Materials Project"}, "values": {"static_permittivity": 10.6, "electronic_permittivity": 3.71, "ionic_permittivity": 6.91, "refractive_index": 1.93, "principal_refractive_indices": [1.879, 1.925, 1.976], "birefringence": 0.096, "reflectance_below_the_gap": 0.1, "electronic_polarisability_Å3_per_formula_unit": 13.1, "static_permittivity_tensor": [[12.6, 0, 1.21], [0, 9.56, 0], [1.21, 0, 9.72]], "electronic_permittivity_tensor": [[3.85, 0, 0.13], [0, 3.7, 0], [0.13, 0, 3.58]], "born_charges_e": [{"site": "Ti", "mean": 4.98, "tensor": [[5.52, 0, 0.2], [0, 4.87, 0], [-0.08, 0, 4.54]]}, {"site": "Ge", "mean": 3.83, "tensor": [[3.82, 1.12, 0.07], [0.47, 3.87, -0.12], [0.2, 0.35, 3.79]]}, {"site": "O1", "mean": -2.24, "tensor": [[-2.45, -0.73, -0.44], [-0.65, -1.68, 0.7], [-0.25, 0.47, -2.58]]}, {"site": "O2", "mean": -1.81, "tensor": [[-1.5, 0.28, 0.4], [0.27, -1.56, -0.78], [0.27, -0.73, -2.36]]}, {"site": "O3", "mean": -2.27, "tensor": [[-2.63, -1.71, -0.13], [-1.66, -3.07, -0.03], [-0.18, -0.24, -1.11]]}], "infrared_active_frequencies_cm-1": [75, 170, 173, 203, 203, 204, 244, 257, 262, 315, 361, 391, 422, 430, 493, 516, 536, 555, 671, 689, 839, 860, 883, 976], "permittivity_that_each_adds": [0.13, 0.97, 0.09, 0.65, 0.2, 0.24, 0.04, 0.26, 0.05, 0.52, 0.89, 0.06, 0.16, 0.58, 0.37, 0.55, 0.02, 0.01, 0.57, 0.0, 0.12, 0.28, 0.16, 0.0], "other_optical_frequencies_cm-1": [63, 95, 133, 155, 165, 193, 193, 216, 242, 264, 294, 312, 324, 341, 416, 428, 440, 490, 524, 549, 550, 744, 763, 788, 886, 921, 981], "highest_polar_longitudinal_frequency_cm-1": 995}, "ground_state": {"method": "r²SCAN", "program": "dft", "energy_above_hull_meV_per_atom": 51, "magnetic_order": "none"}, "notes_on_the_results": {"notes": ["Of the 6.91 that the ions add to the mean permittivity, 0.97 comes from the vibration at 170 cm⁻¹ (kinetic energy 41% Ge, 39% O and 21% Ti), 0.89 from that at 361 cm⁻¹ (66% O and 31% Ti) and 0.65 from that at 203 cm⁻¹ (41% Ge, 38% O and 21% Ti). The lowest vibration that adds 0.1 or more is at 75 cm⁻¹ (86% O), and adds 0.13. The polar vibrations' mean frequency, weighted by what each adds and taken over inverse squares, is 247 cm⁻¹.", "The lowest optical vibration's kinetic energy is 59% Ge and 38% O, and the highest one's 95% O.", "The structure's symmetry forbids piezoelectricity.", "The remaining notes are on the crystal's structure and ground state.", "The crystal's relaxation moved far from the starting structure."]}, "run_times": {"this_property": ["r²SCAN DFPT Γ-point phonons, permittivity and Born charges with their ground state (18 atoms, 36 k-points, further k-points of its own for the field's response): 60 s on 16 vCPUs (Intel Xeon)."]}}